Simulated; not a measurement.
{"formula": "CsGaS2", "space_group": "C2/c", "property": "electric field gradients and quadrupole couplings", "method": {"name": "r²SCAN+rVV10", "program": "dft", "known_error": "In our tests on 74 crystals, 83 quadrupole couplings of various elements lay typically 10% from the measured ones, and within 25% four times in five, though small ones can be far off."}, "notes": ["The gradients are for atoms at rest. Vzz is the tensor's principal value of largest size. A coupling is the size of eQVzz/h, for the isotope's tabulated quadrupole moment Q (Stone, IAEA, INDC(NDS)-0833, 2021).", "The remaining notes are on the crystal's structure and ground state.", "A real form can lie above another if it is made at high pressure or temperature. DFT can also misrank two forms, as r²SCAN puts rutile above anatase, and hcp Co above bcc.", "The gap in r²SCAN+rVV10 is typically 20 to 30% too narrow, by our tests."], "values": {"sites": {"Cs": {"Vzz_1e21_V_per_m2": 6.64, "asymmetry": 0.28, "isotope": "133Cs", "quadrupole_coupling_size_MHz": 0.551, "highest_NQR_line_MHz": 0.117}, "Ga": {"Vzz_1e21_V_per_m2": -1.53, "asymmetry": 0.14, "Vzz_axis": "along c", "isotope": "69Ga", "quadrupole_coupling_size_MHz": 6.32, "highest_NQR_line_MHz": 3.17}, "S": {"Vzz_1e21_V_per_m2": -9.76, "asymmetry": 0.39, "isotope": "33S", "quadrupole_coupling_size_MHz": 16.4, "highest_NQR_line_MHz": 8.39}}}, "structure": {"cell": {"a": 7.338, "b": 12.148, "c": 5.9, "beta": 113.45}, "sites": [["Cs", "4e", 0, 0.1443, 0.25], ["Ga", "4e", 0, 0.5033, 0.25], ["S", "8f", 0.1829, 0.3983, 0.0956]], "relaxed_in": "r²SCAN+rVV10", "starting_structure": "a measured one from the Crystallography Open Database"}, "ground_state": {"method": "r²SCAN+rVV10", "program": "dft", "energy_above_hull_meV_per_atom": 26, "magnetic_order": "none"}, "notes_on_the_results": {"notes": ["By Löwdin's projections, Ga's p orbital along the axis of Vzz holds 0.54 electrons, and the two across it 0.58 each on average. These counts move charge from anions to cations, so they compare only between sites with like neighbours, and to about 0.03 electron. In our tests an imbalance of under 0.2 electron followed the gradient poorly.", "The remaining notes are on the crystal's structure and ground state.", "The crystal lies 26 meV per atom above another structure of this formula, one from OQMD in space group C2/c too but with its atoms arranged differently."]}, "run_times": {"this_property": ["r²SCAN+rVV10 single point with electric field gradients (8 atoms, 160 k-points): 17 s on 4 vCPUs (AMD EPYC).", "r²SCAN+rVV10 single point (8 atoms, 160 k-points): 25 s on 4 vCPUs (AMD EPYC).", "Together these used 2.8 vCPU-minutes."]}}